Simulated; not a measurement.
{"formula": "LaTiO3", "space_group": "Pnma", "property": "magnetic ordering temperature, exchange couplings and magnons", "method": {"name": "r²SCAN+U (U = 1.4 eV on Ti) fit to collinear orders' energies, with a classical Monte Carlo", "program": "The DFT code and UppASD 6.0.2", "known_error": "On oxides and fluorides with a U it was mostly too low, and came within a quarter of the measured ordering temperature for 7 of 9 in our first test but only 1 of 11 in a second, where it gave 0.1 to 2 times the measured one, and it was far too high for a ferromagnetic iodide."}, "notes": ["The couplings are from the energies of collinear orders, with the relaxed crystal held. 20 runs were made, in cells of up to 40 atoms. The k-meshes have 16 to 36 points.", "The magnons are from linear spin-wave theory without anisotropy.", "The Curie–Weiss temperature is much rougher than an ordering temperature, and can have the wrong sign where couplings compete.", "A coupling's neighbours are the number of such pairs that an atom of its first site has, on average.", "With the same couplings, quantum spins S would have mean-field and Curie–Weiss temperatures (S + 1)/S times as large as these classical ones.", "With a U the couplings and magnons may still be too strong. Classical spins order too low, which can hide that in the temperature.", "The remaining notes are on the crystal's structure and ground state.", "r²SCAN+U can choose the wrong magnetic order, or give one to a crystal that really has none.", "A U can give moments to a compound with one d electron that really has none, as it does the metal SrVO₃, and VO₂, whose ions really pair."], "caution": "Some of these results are doubtful; see the notes after them.", "values": {"neel_temperature_K": 40, "mean_field_temperature_K": 61, "curie_weiss_temperature_K": -4.8, "model_keeps_the_order": true, "magnon_bandwidth_meV": 46, "fastest_magnon_speed_km_per_s": 10, "slowest_magnon_speed_km_per_s": 6.2, "mean_spins_with_what_they_induce_μB": {"Ti": 1.0}, "chief_couplings": [{"pair": "Ti–Ti", "distance_Å": 3.98, "neighbours": 2, "spins": "opposed", "J_meV": -4.82}, {"pair": "Ti–Ti", "distance_Å": 3.98, "neighbours": 4, "spins": "parallel", "J_meV": 1.82}, {"pair": "Ti–Ti", "distance_Å": 5.63, "neighbours": 8, "spins": "opposed", "J_meV": 0.14}]}, "measured": ["The measured magnetic order is antiferromagnetic, in a G-type pattern, slightly canted, by neutron diffraction, on a single crystal, at low temperature (Keimer et al., arXiv:cond-mat/0002014, 2000).", "The measured Néel temperature is 146 K, by SQUID magnetometry, on a nearly stoichiometric sample (Cwik et al., arXiv:cond-mat/0302087, 2003).", "A real order can be non-collinear, or repeat over a longer distance than any of the few arrangements that are calculated.", "Measured: Néel temperature 146 K (orthorhombic, G-type spin order).", "Measured: Néel temperature 146 K (perovskite, most stoichiometric samples)."], "structure": {"cell": {"a": 5.639, "b": 7.962, "c": 5.62}, "sites": [["La", "4c", 0.052, 0.25, 0.492], ["Ti", "4a", 0, 0, 0], ["O", "4c", 0.4903, 0.25, 0.5851], ["O", "8d", 0.2001, 0.5425, 0.7094]], "relaxed_in": "r²SCAN+U (U = 1.4 eV on Ti)", "starting_structure": "a measured one from the Crystallography Open Database"}, "ground_state": {"method": "r²SCAN+U", "program": "dft", "energy_above_hull_meV_per_atom": 0, "magnetic_order": "antiferromagnetic"}, "notes_on_the_results": {"notes": ["They are fitted to E = −Σ J e·e over pairs of unit vectors, so a positive J favours parallel spins. There are 7 couplings, out to 6.9 Å, which take in those of longer bonds. Of the couplings, 3 are too small to tell from none, and taken as none. The fit misses the energies by 0.31 meV per spin, where those energies span 17 meV per spin. So large a misfit could hide weak couplings that matter, so the results are rough.", "All of one atom's couplings add up to: Ti +15.8 meV. In such a sum each counts as positive where it favours this order. In the model, parallel spins lie 8.5 meV per spin above this order, with the structure held.", "In the model this order is stable against every small turn, so no spiral, canting or other order lies lower.", "The remaining notes are on the crystal's structure and ground state.", "The lowest calculated mixture of competing phases rests on the fitted energy of Ti, with which that metal's compounds are usually off by 0.1 eV for each of its atoms, and seldom by over 0.3. Alloys and other metal-rich compounds of Ti are left out in r²SCAN+U, and one of them might lower the mixture."]}, "run_times": {"this_property": ["r²SCAN+U single point, 15 runs (spin-polarised): from 33 s (20 atoms, 36 k-points) to 1.7 min (40 atoms, 16 k-points) on 4 vCPUs (AMD EPYC), summing to 18 min.", "r²SCAN+U single point, 5 runs (40 atoms, spin-polarised): from 24 s (3×3×3 k-mesh) to 31 s (16 k-points) on 16 vCPUs (AMD EPYC), summing to 2.4 min.", "UppASD, classical Heisenberg Monte Carlo temperature scan with the model's ground state and spin waves (4 spins and 28 couplings per cell, supercells of some thousands of spins): 21 s on 16 vCPUs (AMD EPYC).", "Together these used 1.9 vCPU-hours."]}}